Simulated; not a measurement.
{"formula": "CaAgSn2S4", "space_group": "P2/m", "property": "plasma frequency and Fermi velocity", "method": {"name": "r²SCAN", "program": "The DFT code and BoltzTraP2 26.3.1", "known_error": "In our tests on 28 metals, its plasma frequencies missed the measured ones by 13% in the median and were mostly too high, most of all in the magnets Fe and FeSn, at 1.7 and 2.6 times the measured."}, "notes": ["BoltzTraP2 interpolated the bands from 330 irreducible k-points. The sums over the Fermi surface are at 300 K, without spin–orbit coupling. The plasma frequency is Drude's, unscreened. All electrons are taken to have one mean free path λ, which isn't calculated. Correlations that make electrons heavier are left out."], "values": {"plasma_frequency_eV": 2.73, "rms_fermi_velocity_1e5_m_per_s": 5.27, "resistivity_times_mean_free_path_1e-16_ohm_m2": 37.3, "lowest_plasma_frequency_eV": 2.42, "highest_plasma_frequency_eV": 2.96, "resistivity_times_mean_free_path_along_best_axis_1e-16_ohm_m2": 33.6, "resistivity_times_mean_free_path_along_worst_axis_1e-16_ohm_m2": 45.1}, "structure": {"cell": {"a": 6.877, "b": 3.959, "c": 6.981, "beta": 109.27}, "sites": [["Ag", "1a", 0, 0, 0], ["Ca", "1e", 0.5, 0.5, 0], ["Sn", "1f", 0, 0.5, 0.5], ["Sn", "1g", 0.5, 0, 0.5], ["S", "2m", 0.2595, 0, 0.7519], ["S", "2n", 0.2548, 0.5, 0.2508]], "relaxed_in": "r²SCAN", "starting_structure": "a calculated one from the Alexandria database"}, "ground_state": {"method": "r²SCAN", "program": "dft", "energy_above_hull_meV_per_atom": 96, "magnetic_order": "none"}, "notes_on_the_results": {"notes": ["The plasma frequency is 2.96 eV at 7° from c, 2.79 along b and 2.42 at 7° from the normal to the bc plane, with a root mean square of 2.73. On their own k-mesh, these sums have 0.23 states per eV and atom at the Fermi level.", "The resistivity times λ is 33.6 × 10⁻¹⁶ Ω m² at 5° from c, 35.2 along b and 45.1 at 5° from the normal to the bc plane, with a harmonic mean of 37.3."]}, "run_times": {"this_property": ["r²SCAN single point with band energies, 3 runs (8 atoms, 250 k-points): from 8 s (bands at 113 k-points) to 11 s (bands at 320 k-points) on 16 vCPUs (AMD EPYC), summing to 29 s.", "BoltzTraP2, band interpolation and Boltzmann transport, 2 runs (8 atoms, 2 bands): 3 s (113 irreducible k-points) and 3 s (330 irreducible k-points) on 4 vCPUs (AMD EPYC).", "Together these used 8.1 vCPU-minutes."]}}